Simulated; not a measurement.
{"formula": "Sc4C", "space_group": "P-3m1", "property": "electric field gradients and quadrupole couplings", "method": {"name": "r²SCAN", "program": "dft", "known_error": "In our tests on 74 crystals, none a known magnet or with a U, 83 quadrupole couplings lay typically 10% from the measured ones, but small ones can be far off, and in four salts with nearly degenerate d orbitals Fe's Mössbauer splittings were mostly 1.6 to 3 times too large."}, "notes": ["The gradients are for atoms at rest. Vzz is the tensor's principal value of largest size. A coupling is the size of eQVzz/h, for the isotope's tabulated quadrupole moment Q (Stone, IAEA, INDC(NDS)-0833, 2021). A site's number counts its element's sites in the structure's order.", "The gradients are those of the magnetic state, whose order, uneven filling of the orbitals or slight distortion can give a site a gradient or an asymmetry that the structure's symmetry forbids. Where it makes a site's atoms differ, the largest is given. An NQR line leaves out the hyperfine field of that order, which would split it.", "The remaining notes are on the crystal's structure and ground state.", "r²SCAN can give a metal moments that are too large, or that the real one lacks, and can choose the wrong order."], "caution": "Some of these results are doubtful; see the notes after them.", "structure": {"cell": {"a": 3.283, "c": 11.263}, "sites": [["Sc", "2d", "1/3", "2/3", 0.1095], ["Sc", "2d", "1/3", "2/3", 0.3867], ["C", "1a", 0, 0, 0]], "relaxed_in": "r²SCAN", "starting_structure": "a calculated one from the Alexandria database"}, "values": {"sites": {"Sc1": {"Vzz_1e21_V_per_m2": 1.7, "asymmetry": 0.0, "Vzz_axis": "along c", "isotope": "45Sc", "quadrupole_coupling_size_MHz": 9.05, "highest_NQR_line_MHz": 1.94}, "Sc2": {"Vzz_1e21_V_per_m2": 1.05, "asymmetry": 0.0, "Vzz_axis": "along c (towards a neighbouring Sc)", "isotope": "45Sc", "quadrupole_coupling_size_MHz": 5.58, "highest_NQR_line_MHz": 1.2}, "C": {"Vzz_1e21_V_per_m2": 0.52, "asymmetry": 0.0}}}, "ground_state": {"method": "r²SCAN", "program": "dft", "energy_above_hull_meV_per_atom": 86, "magnetic_order": "ferromagnetic", "kind_of_order_is_decided_in_this_method": false}, "notes_on_the_results": {"notes": ["At C, a coarser mesh of k-points may change the gradient by up to a quarter, or by 0.04 × 10²¹ V/m² where it is small.", "The remaining notes are on the crystal's structure and ground state.", "The magnetic order is undecided, since the lowest states are too close to rank with confidence."]}, "run_times": {"this_property": ["r²SCAN single point with electric field gradients, 2 runs (5 atoms, spin-polarised): 23 s (2,166 k-points) and 52 s (4,500 k-points) on 16 vCPUs (AMD EPYC)."]}}